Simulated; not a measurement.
{"formula": "TiPtGe", "space_group": "F-43m", "property": "refractive index and optical absorption", "method": {"name": "r²SCAN by independent particles, moved to HSE06's gap, without excitons, local fields, phonons or spin–orbit coupling", "program": "dft", "known_error": "In our tests on 54 crystals with direct gaps over 1.2 eV, it missed the refractive index measured below the gap by 3% on average, while Abbe numbers were about a quarter too high, and absorption near the edge was often only half the measured."}, "notes": ["If p, d or f levels of Pt form a band edge, spin–orbit coupling mixes them, which can brighten a weak or forbidden transition, though not one that parity forbids.", "The onsets share the error of HSE06's gap. In our tests on nine compounds of Pd, Pt or Ir without moments, none an oxide, fluoride or chloride, HSE06 missed the measured gap by 0.3 eV on average, either way.", "Coordinates of k are in the reciprocal axes of the conventional cell.", "The remaining notes are on the crystal's structure and ground state.", "In an intermetallic compound, boride, carbide or silicide of a transition metal, the gap in r²SCAN can be too wide as well as too narrow.", "With spin–orbit coupling a gap in r²SCAN is usually too narrow, so it needn't be nearer the real one than the gap without."], "caution": "Some of these results are doubtful; see the notes after them.", "values": {"refractive_index_at_long_wavelengths": 3.93, "electronic_permittivity": 15.4, "refractive_index_at_589_nm": 4.83, "abbe_number": null, "onset_of_direct_absorption_at_1_per_μm_eV": 2.57, "onset_above_band_gap_eV": 0.93, "onset_of_direct_absorption_at_10_per_μm_eV": 2.66, "direct_absorption_at_589_nm_per_μm": 0, "efficiency_of_an_ideal_solar_cell_0.5_μm_thick_by_direct_absorption_percent": 6.5}, "structure": {"cell": {"a": 5.947}, "sites": [["Ti", "4a", 0, 0, 0], ["Pt", "4c", 0.25, 0.25, 0.25], ["Ge", "4b", 0.5, 0.5, 0.5]], "relaxed_in": "r²SCAN", "starting_structure": "a calculated one from the Materials Project"}, "ground_state": {"method": "r²SCAN", "program": "dft", "energy_above_hull_meV_per_atom": 0, "magnetic_order": "none"}, "notes_on_the_results": {"notes": ["Every transition is moved up by 0.57 eV, which makes the least direct gap 2.55 eV, as in HSE06. The band gap in HSE06 is 1.63 eV, and without phonons nothing is absorbed between the two.", "The transition across r²SCAN's least direct gap, at a point near k = (0.38, 0.38, 0), is forbidden or nearly so: its Kane energy 2|p|²/m is under 0.01 eV. The first transition at that point whose mean Kane energy is 1 eV or more lies 2.02 eV higher.", "Up to 10 eV, the mean ε₂, smoothed, has 5 peaks, of which the lowest in energy and the most prominent are 53 at 2.9 eV, 20 at 4.8 eV, 19 at 6.0 eV and 7.9 at 8.7 eV.", "The index rises by 1.5961 from 656 to 486 nm, for an Abbe number of 2.4, which doesn't count, since the crystal absorbs at or near those wavelengths.", "Sunlight (AM1.5G) offers 24.6 mA/cm² above the band gap of 1.63 eV, of which a film 500 nm thick on a mirror, with no reflection at its front, absorbs 5.4. With only the radiative loss of a perfect absorber with that gap, a film's efficiency would be 6.5%. That counts only direct absorption. With so indirect a gap a real film also absorbs with a phonon's help, as silicon does, and could be far more efficient.", "Spin–orbit coupling, which is left out, narrows the least direct gap by 0.11 eV, and may move the onsets by as much."]}, "run_times": {"this_property": ["HSE06 single point with band energies (3 atoms, 7×7×7 k-mesh, bands at 3 k-points): 15 s on 16 vCPUs (AMD EPYC).", "r²SCAN single point with independent-particle optics, 2 runs (3 atoms, 7×7×7 k-mesh): 5 s (1 k-point for the optics, 16 empty bands) and 6 s (22 empty bands) on 4 vCPUs.", "Together these used 4.7 vCPU-minutes."]}}